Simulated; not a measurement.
{"formula": "Li3CrO4", "space_group": "Pc", "property": "magnetic ground state among collinear orders", "method": {"name": "r²SCAN+U (U = 1 eV on Cr)", "program": "dft", "known_error": "On oxides and halides with a U in our tests, it told rightly whether a magnet has a net moment or is an antiferromagnet in 158 of 184, missed measured ordered moments by 0.3 μB on average, and gave an order to 10 of 11 that really have none. Its competing phases and elements may have used any of our builds. Put on one zero, their energies agreed within 0.13 meV per atom in nine of ten, but about one magnetic run in fifty ended in another state."}, "notes": ["The moments are spins alone, and a site's is that within a sphere whose radius is about 0.4 of its atom's shortest bond.", "With a U, an order of the d orbitals can distort a crystal far more than it really does."], "caution": "Some of these results are doubtful; see the notes after them.", "structure": {"cell": {"a": 4.921, "b": 5.381, "c": 7.972, "beta": 128.1}, "sites": [["Li", "2a", 0, 0.1614, 0], ["Li", "2a", 0.2536, 0.3348, 0.7513], ["Li", "2a", 0.7453, 0.3312, 0.2461], ["Cr", "2a", 0.508, 0.1704, 0.4992], ["O", "2a", 0.1706, 0.3139, 0.2735], ["O", "2a", 0.395, 0.1298, 0.9951], ["O", "2a", 0.6288, 0.3188, 0.7242], ["O", "2a", 0.8549, 0.1785, 0.5006]], "relaxed_in": "r²SCAN+U (U = 1 eV on Cr)", "starting_structure": "a calculated one from the Materials Project"}, "values": {"magnetic_order": "ferromagnetic", "kind_of_order_is_decided_in_this_method": true, "net_moment_μB_per_formula_unit": 1.0, "magnetisation_T": 0.14, "site_moments_μB": {"Cr": 0.79}, "list_of_orders": [{"order": "parallel spins", "energy_meV_per_magnetic_atom": 0}, {"order": "spins opposed in half of the Cr–Cr pairs at 4.39 Å, half at 5.34 Å and all at 6.27 Å", "energy_meV_per_magnetic_atom": 1.3}, {"order": "spins opposed in none of the Cr–Cr pairs at 4.39 Å, all at 5.34 Å and none at 6.27 Å", "energy_meV_per_magnetic_atom": 1.4}, {"order": "spins opposed in half of the Cr–Cr pairs at 4.39 Å, half at 5.34 Å and none at 6.27 Å", "energy_meV_per_magnetic_atom": 1.4}, {"order": "spins opposed in all of the Cr–Cr pairs at 4.39 Å, none at 5.34 Å and none at 6.27 Å", "energy_meV_per_magnetic_atom": 2.1}]}, "ground_state": {"method": "r²SCAN+U", "program": "dft", "energy_above_hull_meV_per_atom": 0}, "notes_on_the_results": {"notes": ["By their coarse meshes of k-points, the list's energies can be several meV off.", "The crystal's structure is within 0.1 Å of space group Pmn2_1.", "The crystal's relaxation began in space group Pmn2_1 with 16 atoms in the primitive cell, and didn't keep that symmetry.", "This is the lowest state found from 13 collinear starts. The list's distances and energies, per Cr, are from rougher runs with fewer k-points, on the structure relaxed from parallel spins. With the full k-points, and relaxed only where that promised a gain, the best other state lies 1.3 meV per Cr higher. The list leaves out further states, from +2.8 up.", "The electrons with a U may settle in several states, and this is the lowest that a search found in this cell. The orbitals with a U have less symmetry than the starting structure, and the atoms were free to follow.", "In our tests on oxides of tetravalent or pentavalent Cr, so narrow a gap in r²SCAN with a U was typically a quarter of HSE06's. So it may be several times too narrow, though the only one that we could set against measurement was too wide."]}}